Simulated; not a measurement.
{"formula": "Rh2SnAs", "space_group": "P2_1/c", "property": "relaxed structure and formation energy", "method": {"name": "r²SCAN", "program": "dft", "known_error": "On compounds other than oxides and halides in our tests, it missed measured formation enthalpies by 0.06 eV per atom and volumes by 1.6% on average. Its competing phases and elements may have used any of our builds. Put on one zero, their energies agreed within 0.13 meV per atom in nine of ten, but about one magnetic run in fifty ended in another state."}, "notes": ["A learned potential took the relaxation's first steps, and DFT finished it. No distortion of lower symmetry was looked for, except any that an order of spins or orbitals brings, so the crystal may be unstable against one.", "The values with spin–orbit coupling rest on a further run, with no atom moved. All the others leave it out.", "The hull is built from a list of measured and predicted phases of these elements, in the same method. Most of those were relaxed by a learned potential and then loosely by DFT, which in a few left the potential's cell as it was.", "In our tests the cohesive energies of 22 transition metals missed by 0.4 eV per atom on average, and a compound carries its elements' errors in proportion.", "The states at the Fermi level are averaged over about 0.1 eV.", "A label such as Rh1 counts that element's sites, in the structure's order.", "The formation energy is relative to fcc Rh, grey Sn and black As (not its usual form).", "Our list of phases has no other structure of this formula, so none was compared.", "r²SCAN puts grey tin, the reference for Sn, about 0.1 eV per atom too far below white tin, the metal (against the real difference in Mehl et al., arXiv:2010.07168). So a metal's formation energy can be about 0.1 eV too high for each Sn atom, as our fit to measured intermetallics also finds, with a wide scatter. That changes its energy above the hull only where elemental Sn is a competing phase."], "values": {"formation_energy_eV_per_atom": -0.579, "energy_above_hull_meV_per_atom": 0, "cohesive_energy_eV_per_atom": 4.83, "band_gap_eV": 0.0, "states_at_fermi_level_per_eV_per_atom": 0.18, "unenhanced_sommerfeld_coefficient_mJ_per_K2_per_mol_of_atoms": 0.43, "density_g_per_cm3": 9.83, "volume_Å3_per_atom": 16.87, "magnetic_order": "none", "formation_energy_with_spin_orbit_eV_per_atom": -0.575, "band_gap_with_spin_orbit_eV": 0.0, "states_at_fermi_level_with_spin_orbit_per_eV_per_atom": 0.18, "dimensions_of_bonding": 3, "is_polar": false, "nearest_neighbours_Å": {"Rh–As": 2.43, "Rh–Sn": 2.62}, "neighbours": {"Rh1": "4 As at 2.46 to 2.57 Å, 2 Sn at 2.71 and 2.74 Å and 5 Rh at 2.90 to 3.26 Å", "Rh2": "2 As at 2.43 and 2.52 Å, 4 Sn at 2.62 to 2.78 Å and 4 Rh (2 at 2.89, 1 at 3.17 and 1 at 3.26 Å)", "Sn": "6 Rh at 2.62 to 2.78 Å, 1 As at 3.16 Å and 1 Sn at 3.20 Å [2 more As at 3.59 to 3.67 Å]", "As": "6 Rh at 2.43 to 2.57 Å and 1 Sn at 3.16 Å [distorted AsRh₆ trigonal prism]"}, "lowest_mixture_of_other_formulas": [{"formula": "RhSn", "space_group": "Pnma", "share_of_atoms": 0.5, "formation_energy_eV_per_atom": -0.488, "structure_is_by_analogy": true}, {"formula": "RhAs2", "space_group": "P2_1/c", "share_of_atoms": 0.25, "formation_energy_eV_per_atom": -0.568, "structure_is_from": "the Materials Project"}, {"formula": "Rh2As", "space_group": "Fm-3m", "share_of_atoms": 0.25, "formation_energy_eV_per_atom": -0.525, "structure_is_from": "the Materials Project"}], "energy_above_that_mixture_meV_per_atom": -62}, "structure": {"cell": {"a": 7.416, "b": 6.405, "c": 5.682, "beta": 90.16}, "sites": [["Rh", "4e", 0.1007, 0.2027, 0.4966], ["Rh", "4e", 0.3384, 0.7086, 0.0044], ["Sn", "4e", 0.3823, 0.1004, 0.2066], ["As", "4e", 0.1232, 0.5648, 0.3057]], "relaxed_in": "r²SCAN", "before_relaxation": {"source": "a calculated one from the Alexandria database", "space_group": "P2_1/c", "cell": {"a": 7.435, "b": 6.477, "c": 5.742, "beta": 90.2}, "sites": [["Rh", "4e", 0.0987, 0.2019, 0.4956], ["Rh", "4e", 0.3358, 0.7078, 0.0044], ["Sn", "4e", 0.3829, 0.1012, 0.2074], ["As", "4e", 0.123, 0.5628, 0.3065]]}}, "notes_on_the_results": {"notes": ["Through its 4 As, Rh1 shares edges with 5 Rh, and corners with 10 Rh (Rh–As–Rh 79 to 142°). Through its 2 As, Rh2 shares an edge with 1 Rh, and corners with 8 Rh (Rh–As–Rh 71 to 142°). That count leaves out Sn.", "The RhSn in the mixture lies 27 meV per atom below a measured form, which is in space group P2_13 (COD 1538742).", "The relaxed crystal is itself among the listed phases, one from Alexandria.", "No lower state came from starting with parallel spins.", "It has no gap, as the valence and conduction bands overlap, by at least 0.54 eV.", "With spin–orbit coupling it has no gap, as the valence and conduction bands overlap by at least 0.55 eV. Without it there is none, as they overlap by at least 0.54 eV. The two overlaps come from different k-points, so a change in them needn't all be the coupling's."]}, "run_times": {"relaxation_and_ground_state": ["The learned potential PET-MAD, first guess at the structure, which DFT may not use (16 atoms): 11 s on 4 vCPUs (Intel Xeon).", "r²SCAN single point, 5 runs (16 atoms): from 13 s (36 k-points, spin-polarised) to 48 s (336 k-points) on 4 vCPUs, summing to 2.1 min.", "r²SCAN relaxation, 2 runs (16 atoms): 29 s (72 k-points, 7 steps) and 34 s (150 k-points, 5 steps) on 4 vCPUs (AMD EPYC).", "r²SCAN single point with band energies (16 atoms, 160 k-points, bands at 246 k-points): 4 s on one H100 GPU.", "r²SCAN single point with band energies, 2 runs (16 atoms, 160 k-points): 53 s (bands at 42 k-points) and 63 s (bands at 49 k-points) on 4 vCPUs (Intel Xeon).", "r²SCAN single point with density of states (16 atoms, 80 k-points, 640-point k-mesh for the density of states): 44 s on 4 vCPUs (Intel Xeon 6975P-C).", "r²SCAN+SOC single point with density of states (16 atoms, 80 k-points, 640-point k-mesh for the density of states): 5 s on one H100 GPU.", "r²SCAN+SOC single point with band energies (16 atoms, 80 k-points, bands at 14 k-points): 90 s on 4 vCPUs (AMD EPYC).", "Together these used 30 vCPU-minutes and 9 s of an H100."]}}